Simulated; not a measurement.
{"formula": "AlTaO4", "space_group": "Pbcn", "property": "point defect", "of": {"defect": "O vacancy", "site": ["O", "8d", 0.2261, 0.1873, 0.081]}, "method": {"name": "HSE06 supercell at one k-point, with the atoms held where r²SCAN left them after a search in PBEsol, and corrected for its size", "program": "VASP 6.6.1, with our DFT code for the band gap and the permittivities, and pydefect 0.10.1 for the correction", "known_error": "Seven anion vacancies' levels were 0.5 eV from measured ones on average."}, "notes": ["In such a compound of Ta, HSE06's gap may be too wide as well as too narrow, and the levels' depths err with it.", "The remaining notes are on the crystal's structure and ground state.", "In a wide-gap oxide of Ti, V, Nb, Ta, Mo or W, the gap in r²SCAN is typically 0 to 15% below the measured edge of absorption, by our tests."], "caution": "Some of these results are doubtful; see the notes after them.", "structure": {"cell": {"a": 4.473, "b": 11.286, "c": 4.759}, "sites": [["Al", "4c", 0, 0.0651, 0.25], ["Ta", "4c", 0, 0.3319, 0.25], ["O", "8d", 0.2261, 0.1873, 0.081], ["O", "8d", 0.2329, 0.0573, 0.5771]], "relaxed_in": "r²SCAN", "starting_structure": "a measured one from the Crystallography Open Database"}, "values": {"host_band_gap_eV": 4.96, "stable_charges": [2, 1, 0], "further_charges_may_be_stable": true, "transition_levels": [{"charges": "+2/+1", "above_valence_band_eV": 3.84, "below_conduction_band_eV": 1.12}, {"charges": "+1/0", "above_valence_band_eV": 4.14, "below_conduction_band_eV": 0.82}]}, "ground_state": {"method": "r²SCAN", "program": "our DFT code", "energy_above_hull_meV_per_atom": 0, "magnetic_order": "none"}, "notes_on_the_results": {"notes": ["Charges from +2 to 0 were calculated, in a supercell of 96 atoms whose images lie 9.5 Å apart. There, at one mean-value k-point, away from Γ, VASP relaxed seven defect structures with PBEsol, and then, with r²SCAN, the best at each charge that the defect held. A relaxation stops, often at its first step in the second functional, once it is predicted to gain under 4 meV more in the first or 8 meV in the second, and that gain is counted. One that runs out of steps may have up to 50 meV left. The size correction (after Kumagai and Oba) uses a static permittivity of 17 to 46 by axis. Of two sites it is on the one that is lowest at a charge of +2, by 0.32 eV in PBEsol. Its other charges were started only there, and on another site its levels may differ.", "VASP then ran HSE06 on three of the defect's structures and on the perfect cell, with the atoms held. Those are the states that were stable in r²SCAN or might become so, and the hybrid hasn't tested any other charge. The valence-band top is the perfect cell's highest level, moved by r²SCAN's step from its k-point to the true top, and the gap of 5.0 eV is HSE06's by our DFT code. These values leave out spin–orbit coupling, which narrows the ground state's gap by 0.02 eV.", "As the Fermi level rises through the gap, the defect's charge goes from +2 to +1, then 0. (+2/+1) lies 3.84 eV above the valence-band top and 1.12 eV below the conduction-band bottom. (+1/0) lies 4.14 eV above the valence-band top and 0.82 eV below the conduction-band bottom. No negative state was found to be stable in the gap.", "Counting from the valence-band top, the study from r²SCAN's energies, in the same gap, has (+2/+1) at 3.78 eV; (+1/0) at 4.11 eV.", "At a charge of +2, its nearest Al (at first 1.89 Å away) moves about 0.25 Å outwards, and its 2 nearest Ta (at first 2.01 to 2.08 Å away) move about 0.3 Å outwards. At a charge of +1, with one unpaired electron and 52% of the atoms' spin on two Ta, its nearest Al (at first 1.89 Å away) moves about 0.1 Å outwards, and its 2 nearest Ta (at first 2.01 to 2.08 Å away) move about 0.15 Å outwards. At a charge of 0, its nearest Al (at first 1.89 Å away) moves about 0.05 Å inwards, and its 2 nearest Ta (at first 2.01 to 2.08 Å away) move by under 0.05 Å on average.", "No run was made at a negative charge, since the search stops where PBEsol shows no level of the defect's own for more electrons, so such a state isn't ruled out."]}, "run_times": {"this_property": ["Our DFT code, r²SCAN single point (24 atoms, 40 k-points): 12 s on 4 vCPUs (Intel Xeon Platinum 8259CL).", "Our DFT code, HSE06 single point with band energies (24 atoms, 30 k-points, bands at 3 k-points): 61 s on 16 vCPUs (AMD EPYC).", "Our DFT code, r²SCAN single point with band energies (24 atoms, 108 k-points, bands at 4 k-points): 14 s on 4 vCPUs (AMD EPYC).", "Our DFT code, r²SCAN DFPT Γ-point phonons, permittivity and Born charges with their ground state (24 atoms, 40 k-points, further k-points of its own for the field's response): 39 s on 16 vCPUs (AMD EPYC).", "pydefect, finite-size charge corrections, 9 runs: 2 to 4 s each on 4 vCPUs, summing to 23 s.", "Its runs, timed or not, include those on the perfect crystal, and the semilocal search for the defect's structures."]}}